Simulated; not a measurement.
{"formula": "La5Pt2As", "space_group": "I4/mcm", "property": "optical response and colour of a metal", "method": {"name": "r²SCAN", "program": "dft", "known_error": "In our tests on 21 metals, its reflectance near 633 nm missed the measured one by 4 percentage points in the median, but by 19 to 28 in copper, TiN and AuAl₂, and in an earlier test by 38 in VN."}, "notes": ["The spectrum is that of independent particles, without local fields or spin–orbit coupling. The free electrons' damping isn't calculated, but taken as 0.1 eV. The transitions between bands are smeared by 0.1 eV, and their lifetimes, which would smooth peaks and dips, are left out.", "A reflectance is a flat surface's at normal incidence, and the colour is that of its mirror reflection in daylight. They and ε are means over polarisations. The film is free-standing and has that mean ε, and the sunlight is AM1.5G. The sphere is far smaller than the wavelength, and a value for a range is a mean over photon energy. The dip is the lowest clear local minimum from 390 to 750 nm, and its place is only rough.", "r²SCAN misplaces the f levels of La, so the transitions from or to them are unreliable.", "The lowest plasmon is taken as the first energy at which ε₁ rises through zero with an ε₂ under 2, or under 5 if that zero is sharp. The strongest peak of energy loss can lie far higher. Over 8 eV ε₁ often grazes zero, so the plasmon can be many eV wide, and another zero could have counted. Its energy hasn't been tested against measurement."], "values": {"unscreened_plasma_energy_of_free_electrons_eV": 2.16, "least_unscreened_plasma_energy_over_polarisations_eV": 1.44, "polarisation_of_plasmon_and_onset": "across c", "lowest_plasmon_eV": 10.94, "interband_onset_eV": null, "reflectance_percent": {"450 nm": 35, "550 nm": 48, "633 nm": 59, "650 nm": 59}, "permittivity_at_633_nm": {"ε1": -6.3, "ε2": 13}, "dip_in_reflectance": {"wavelength_nm": 480, "reflectance_percent": 32}, "interband_ε2": {"0.5 eV": 90, "0.75 eV": 56, "1 eV": 42, "1.25 eV": 31, "1.5 eV": 21, "2 eV": 12, "3 eV": 9.8, "5 eV": 8.9}, "plasmonic_quality_−ε1/ε2_at_633_nm": 0.5, "colour_CIELAB": {"L*": 75, "a*": 7, "b*": 17, "C*": 18}, "sunlight_absorbed_by_an_opaque_piece_percent": 42, "daylight_through_a_10_nm_film_percent": 43, "width_of_hyperbolic_range_eV": 0.0, "absorption_of_a_small_sphere_in_water_um2_per_um3": {"400 to 700 nm": 23, "700 to 1350 nm": 5.6}, "mean_interband_ε2_from_800_to_2500_nm": 45}, "structure": {"cell": {"a": 8.256, "c": 13.227}, "sites": [["La", "4c", 0, 0, 0], ["La", "16l", 0.1608, 0.6608, 0.142], ["Pt", "8h", 0.3638, 0.8638, 0], ["As", "4a", 0, 0, 0.25]], "relaxed_in": "r²SCAN", "starting_structure": "a guess, made by putting other elements into a structure that a learned potential had relaxed, and scaling its cell"}, "ground_state": {"method": "r²SCAN", "program": "dft", "energy_above_hull_meV_per_atom": 86, "magnetic_order": "none"}, "notes_on_the_results": {"notes": ["The free electrons' plasma energy is 2.16 eV (2.4 across c and 1.4 along c). The plasmon is given for light polarised across c, where the crystal conducts best. That polarisation's ε₁ first rises through zero at 2.45 eV, but with an ε₂ of 6.8 that is too damped to count as a plasmon. The lowest zero that is sharp, or has little loss, is the plasmon at 10.94 eV.", "Up to 8 eV, the mean ε₂ of the transitions between bands has a local peak of 11 at 3.6 eV. For light polarised across c, the ε₂ of the transitions between bands is already over 1 at 0.3 eV, the lowest energy that is looked at, so no onset is given. A clear window, in which it stays under 1 just above the plasmon, is looked for only where the plasmon lies under 5 eV.", "At 633 nm, depending on the polarisation, it reflects 59% across c and 57% along c, a contrast of 2 points.", "Between 0.5 and 5 eV, a small sphere of it in water absorbs with its most prominent peak at 2.40 eV, where its cross-section for each volume is 32 μm² per μm³ and ε is −1.5 + 7.5i for the polarisation that absorbs most. By 5 eV that cross-section has risen further, to 54. The sphere's plasmon needs ε₁ near −3.5 and a small ε₂.", "From 0.3 eV, the lowest energy that is looked at, to 0.80 eV, ε₁ is negative for one polarisation and positive for another, and that is the widest of several such stretches. But to count as hyperbolic it has to be larger in size than ε₂ in both, and no such range is 0.05 eV wide. Within that stretch it comes nearest at 0.32 eV, where ε is −42 + 150i across c and 44 + 110i along c."]}, "run_times": {"this_property": ["r²SCAN single point with independent-particle optics (16 atoms, 128 k-points, 371 bands, k·p interpolation between the k-points): 12 min on 4 vCPUs (Intel Xeon)."]}}